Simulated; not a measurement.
{"formula": "Na5VO5", "space_group": "Pbcm", "property": "large polarons", "method": {"name": "r²SCAN, by Fröhlich's model and Feynman's solution of it, from the band masses, the Born charges and the vibrations at Γ", "program": "dft", "known_error": "In our tests on six simple semiconductors and halides, the electrons' coupling lay within 20% of the value that follows from measurements in five (listed by Devreese, arXiv:cond-mat/0004497) and was half of it in CuCl (whose measured phonon we took from memory), and holes, edges of d or f bands and compounds of Pb, Bi or Po weren't tested."}, "notes": ["Masses are in electron masses, at the polar phonons' energy from each band edge, and α is the Fröhlich coupling. The model leaves out short-range forces, which can trap a carrier whatever its α.", "Here k is in the reciprocal vectors of the cell that is given.", "The remaining notes are on the crystal's structure and ground state.", "In our tests on thirteen oxides of pentavalent V, the gap in r²SCAN was from 13% narrower than the measured one to 30% wider, and more often wider."], "caution": "The crystal's structure or ground state is in some doubt; see the notes after the results.", "values": {"electron_frohlich_coupling": null, "electron_polaron_binding_meV": null, "electron_polaron_mass_m_e": null, "hole_frohlich_coupling": 21.0, "hole_polaron_binding_meV": null, "hole_polaron_mass_m_e": null, "mean_longitudinal_polar_phonon_meV": 48}, "structure": {"cell": {"a": 5.742, "b": 15.951, "c": 6.564}, "sites": [["Na", "4c", 0.0209, 0.25, 0], ["Na", "4d", 0.1754, 0.0839, 0.25], ["Na", "4d", 0.5061, 0.2307, 0.25], ["Na", "8e", 0.2805, 0.5814, 0.0145], ["V", "4d", 0.2877, 0.4071, 0.25], ["O", "4d", -0.0089, 0.9461, 0.25], ["O", "4d", 0.1404, 0.6726, 0.25], ["O", "4d", 0.4812, 0.4887, 0.25], ["O", "8e", 0.3448, 0.1532, 0.5391]], "relaxed_in": "r²SCAN", "starting_structure": "a calculated one from the Materials Project"}, "ground_state": {"method": "r²SCAN", "program": "dft", "energy_above_hull_meV_per_atom": 0, "magnetic_order": "none"}, "notes_on_the_results": {"notes": ["ε∞ is 2.86 and ε₀ is 7.07, and 1/ε∞ − 1/ε₀, as a mean over directions, is 0.208. The longitudinal polar modes that screen most lie between 24 and 109 meV. One mean stands for them only roughly.", "Electrons, at the zone-boundary point k = (0.5, 0, 0.5): their bands are flat in some direction, so they have no mass, and the model doesn't apply.", "Holes, at the zone-boundary point k = (0.5, 0, 0): the conductivity mass is 24, and α uses ⟨√m⟩² = 33, over 2 bands. Summed over the polar modes, α is 21.04, and with a mean phonon of 48 meV the length √(ħ/2mω) is 1.6 Å. The polaron is bound by 2370 meV, and its mass is 130000. With the band's anisotropy, the coupling is taken to add to the polaron's mass as α = 23.39 would in a round band. The bands' mixing, which is left out, would make the polaron heavier. By direction and band, the masses run from about 18 to 440 or more, so one mass stands for them only roughly. The polaron's binding and mass count as no value, since so strongly coupled a carrier may well trap itself and hop, which a large polaron's model doesn't describe.", "The remaining notes are on the crystal's structure and ground state.", "Learned potentials relaxed some other structures of this formula and put them higher, and DFT didn't calculate them, so one may still be lower."]}, "run_times": {"this_property": ["r²SCAN DFPT Γ-point phonons, permittivity and Born charges with their ground state (44 atoms, 24 k-points, further k-points of its own for the field's response): 1.9 min on 16 vCPUs (AMD EPYC).", "r²SCAN single point with band energies, 4 runs (44 atoms, 18 k-points): from 7 s (bands at 4 k-points) to 13 s (bands at 56 k-points) on 16 vCPUs, summing to 44 s.", "Together these used 41 vCPU-minutes."]}}